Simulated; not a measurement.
{"formula": "LaAl2", "space_group": "Fd-3m", "property": "dilute substitutional solute", "of": {"solute": "Cu"}, "method": {"name": "r²SCAN supercell, relaxed in a fixed cell and corrected for its strain", "program": "our DFT code", "known_error": "In pure non-magnetic metals, plain r²SCAN missed 22 measured heats of solution by 0.13 eV on average and up to 0.5, 32 changes of volume by 0.6 Å³ and up to 3.8, with transition metals' the worst, and 18 bindings with a vacancy by 0.07 eV and up to 0.2, and all three heats at saturation were 0.3 to 0.7 eV too high; no compound was checked."}, "notes": ["One atom of Cu took the place of one of Al or La in a supercell of 48 atoms that repeats every 11.5 Å, and the atoms were relaxed in the fixed cell. Each of two unlike sites was calculated."], "caution": "The crystal's structure or ground state is in some doubt; see the notes after the results.", "structure": {"origin_choice": 2, "cell": {"a": 8.134}, "sites": [["La", "8a", 0.125, 0.125, 0.125], ["Al", "16d", 0.5, 0.5, 0.5]], "relaxed_in": "r²SCAN", "starting_structure": "a calculated one from the Materials Project"}, "values": {"replaces": "Al", "heat_of_solution_from_its_element_eV": -0.14, "chemical_potential_of_the_replaced_atom_for_that_heat_from_its_element_eV": -0.69, "heat_of_solution_at_saturation_eV": 0.16, "change_of_volume_Å3_per_solute_atom": -7.2, "strongest_binding_with_a_neighbouring_vacancy_that_is_not_rare_at_that_chemical_potential_eV": -0.04, "that_vacancy_is_of": "Al"}, "ground_state": {"method": "r²SCAN", "program": "our DFT code", "energy_above_hull_meV_per_atom": 0, "magnetic_order": "none"}, "notes_on_the_results": {"notes": ["Its heat of solution on Al is −0.14 eV, counted from fcc Cu (space group Fm-3m), so dissolving it gives off heat. That is for the growth of the host that favours the solute most, with a chemical potential, counted from the element at 0 K, of −0.69 eV for Al, in equilibrium with solid LaAl from the Materials Project. The heat would be 1.26 eV on La, in the growth that favours each. So those differences needn't be site preferences. The Cu prefers the site of Al to that of La by 2.19 eV where the host is grown poorest in Al, and the site of Al to that of La by 1.01 eV where it is poorest in La. At saturation the heat on Al is 0.16 eV, with chemical potentials, counted from the elements at 0 K, of −0.30 eV for Cu and −0.69 eV for Al, in equilibrium with solid LaAl from the Materials Project and solid La₃Cu₂Al₇ (structure by analogy). That heat depends on how stable solid La₃Cu₂Al₇ really is, for which only a predicted structure was used. The higher the heat at saturation, the less dissolves.", "With the Cu on Al, relaxing moves the nearest atoms: 6 Al by 0.07 Å inwards; 6 La by under 0.01 Å. The Cu stays on the site, and as nearest neighbours has 6 Al at 2.80 Å and 6 La at 3.37 Å. By the cell's stress and the host's bulk modulus, each atom of Cu would shrink the crystal by 7.2 Å³, or 32% of a mean atom's volume. The Cu has next to no moment.", "On La the Cu would change the volume by −7.5 Å³, ends 1.13 Å off the site, and has 3 Al at 2.51 Å.", "Its binding energy with a vacancy of Al at 2.88 Å is −0.04 eV, so they repel. There the Cu, which is on Al, moves 0.17 Å away from the empty site. With other neighbours it is 0.01 eV for La at 3.37 Å. Each is counted from the solute and the vacancy in cells of their own, with every cell corrected for its strain. A lone vacancy takes 1.15 eV on Al and 1.97 eV on La, in the growth for which the heat of solution is given. A kind that takes over 0.3 eV more than the cheapest is rare, and its binding doesn't count.", "No site between the atoms was calculated. Each cell was relaxed again after the Cu, or a lone vacancy's neighbour, had been pushed 0.3 Å off its place, so that no symmetry could hold it. That lowered the cell's energy by 0.45 eV for the lone Cu on La, and the results above are for that form. A lower form may still have been missed. Zero-point motion and the entropy of vibrations are left out.", "The remaining notes are on the crystal's structure and ground state.", "Only estimates put some other structures of this formula higher, so one may still be lower. They rest partly on a stored DFT result in VASP's r²SCAN, shifted by a fit to the scale of our DFT code's r²SCAN, and partly on a structure that a learned potential relaxed, and DFT didn't."]}, "run_times": {"this_property": ["Choice of a supercell: 3 s on 16 vCPUs (AMD EPYC).", "Our DFT code, r²SCAN single point, 3 runs (6 atoms, 10×10×10 k-mesh): 8 to 9 s each on 4 vCPUs (AMD EPYC), summing to 25 s.", "Our DFT code, r²SCAN single point, 12 runs: from 17 s (48 atoms, 16 k-points, spin-polarised) to 2.4 min (48 atoms, 5×5×5 k-mesh) on 16 vCPUs (AMD EPYC), summing to 10 min.", "Our DFT code, r²SCAN relaxation in a fixed cell, 19 runs (16 k-points): from 8 s (48 atoms, 3 steps) to 62 s (48 atoms, 7 steps) on 16 vCPUs (AMD EPYC), summing to 8.1 min.", "Together these used 4.9 vCPU-hours.", "Its runs, timed or not, include those on the perfect crystal, but not any shared ones behind its elements' energies and its competing phases."]}}